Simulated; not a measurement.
{"formula": "BaAgCoF6", "space_group": "P1", "property": "electric field gradients and quadrupole couplings", "method": {"name": "r²SCAN+U (U = 2.3 eV on Co)", "program": "dft", "known_error": "In our tests on 74 crystals, none a known magnet or with a U, 83 quadrupole couplings lay typically 10% from the measured ones, but small ones can be far off, and in four salts with nearly degenerate d orbitals Fe's Mössbauer splittings were mostly 1.6 to 3 times too large."}, "notes": ["The gradients are for atoms at rest. Vzz is the tensor's principal value of largest size. A coupling is the size of eQVzz/h, for the isotope's tabulated quadrupole moment Q (Stone, IAEA, INDC(NDS)-0833, 2021). A site's number counts its element's sites in the structure's order.", "The gradients are those of the magnetic state, whose order, uneven filling of the orbitals or slight distortion can give a site a gradient or an asymmetry that the structure's symmetry forbids. Where it makes a site's atoms differ, the largest is given. An NQR line leaves out the hyperfine field of that order, which would split it.", "The remaining notes are on the crystal's structure and ground state.", "In our tests on five chlorides and bromides, the gap in r²SCAN with a U was up to 1.5 eV too narrow. We have tested no fluoride, whose gap may be several eV too narrow.", "r²SCAN+U can choose the wrong magnetic order, or give one to a crystal that really has none.", "With a U, an order of the d orbitals can distort a crystal far more than it really does."], "caution": "Some of these results are doubtful; see the notes after them.", "values": {"sites": {"Ag": {"Vzz_1e21_V_per_m2": -1.35, "asymmetry": 0.79}, "Ba": {"Vzz_1e21_V_per_m2": 1.69, "asymmetry": 0.82, "isotope": "137Ba", "quadrupole_coupling_size_MHz": 9.63, "highest_NQR_line_MHz": 5.33}, "Co": {"Vzz_1e21_V_per_m2": 19.7, "asymmetry": 0.08, "Vzz_axis": "towards a neighbouring F", "isotope": "59Co", "quadrupole_coupling_size_MHz": 200, "highest_NQR_line_MHz": 42.9}, "F1": {"Vzz_1e21_V_per_m2": 6.35, "asymmetry": 0.64}, "F2": {"Vzz_1e21_V_per_m2": 6.23, "asymmetry": 0.72}, "F3": {"Vzz_1e21_V_per_m2": 6.74, "asymmetry": 0.23}, "F4": {"Vzz_1e21_V_per_m2": 6.79, "asymmetry": 0.38}, "F5": {"Vzz_1e21_V_per_m2": 7.75, "asymmetry": 0.28}, "F6": {"Vzz_1e21_V_per_m2": 7.22, "asymmetry": 0.34}}}, "structure": {"cell": {"a": 4.513, "b": 5.594, "c": 5.594, "alpha": 61.21, "beta": 89.8, "gamma": 89.51}, "sites": [["Ag", "1a", 0, 0, 0], ["Ba", "1a", 0.53, 0.6694, 0.6748], ["Co", "1a", 0.2258, 0.3326, 0.3377], ["F", "1a", 0.0101, 0.9944, 0.545], ["F", "1a", 0.0118, 0.4475, 0.9959], ["F", "1a", 0.4558, 0.6684, 0.1509], ["F", "1a", 0.4593, 0.1963, 0.6709], ["F", "1a", 0.4742, 0.1533, 0.2071], ["F", "1a", 0.9977, 0.5378, 0.4512]], "relaxed_in": "r²SCAN+U (U = 2.3 eV on Co)", "starting_structure": "a calculated one from the Alexandria database"}, "ground_state": {"method": "r²SCAN+U", "program": "dft", "energy_above_hull_meV_per_atom": 20, "magnetic_order": "antiferromagnetic"}, "notes_on_the_results": {"notes": ["By Löwdin's projections, Co's d orbitals hold 6.72 electrons, and dxy + dx²−y² − (dxz + dyz)/2 − dz² is +0.77, with z along the axis of Vzz. These counts move charge from anions to cations, so they compare only between sites with like neighbours, and to about 0.03 electron. A positive imbalance makes Vzz more positive, but uneven p orbitals, which aren't counted, often outweigh it.", "Where the asymmetry is near 1, Vzz's sign and axis say little.", "The remaining notes are on the crystal's structure and ground state.", "The crystal's relaxation began in space group P312 with 9 atoms in the primitive cell, and didn't keep that symmetry.", "Against the structure on which the magnetic orders were first compared, the lowest one's relaxation strains the crystal by up to 1.3% and shifts atoms by up to 0.84 Å.", "The electrons with a U may settle in several states, and this is the lowest that a search found in this cell."]}, "run_times": {"this_property": ["r²SCAN+U single point with electric field gradients (18 atoms, 160 k-points, spin-polarised): 90 s on 16 vCPUs (AMD EPYC).", "r²SCAN+U single point (18 atoms, 160 k-points, spin-polarised): 2.2 min on 16 vCPUs (AMD EPYC).", "Together these used 59 vCPU-minutes."]}}